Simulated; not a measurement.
{"formula": "SrCaMgSbAs", "space_group": "Cmc2_1", "property": "self-trapping of a carrier as a small polaron", "of": {"carrier": "electron"}, "method": {"name": "r²SCAN+rVV10 supercell at one k-point, searched from several distortions in PBEsol, with the carrier's self-interaction avoided by taking its energy from an orbital of the distorted, neutral cell and its forces from a run with a twentieth of it", "program": "VASP 6.6.1, with our DFT code for the permittivities", "known_error": "In 34 cases in oxides and halides, of which only three were free holes, it agreed with measurement on whether a carrier traps itself."}, "notes": ["A starting distortion around a single atom was calculated for Ca and Sr, and for no other element.", "Only a few of the crystal's bonds and sites were distorted, so a trap elsewhere isn't ruled out.", "The values leave out spin–orbit coupling.", "The remaining notes are on the crystal's structure and ground state.", "The gap in r²SCAN+rVV10 is typically 20 to 30% too narrow, by our tests.", "With spin–orbit coupling a gap in r²SCAN+rVV10 is usually too narrow, so it needn't be nearer the real one than the gap without."], "structure": {"cell": {"a": 4.494, "b": 17.094, "c": 7.605}, "sites": [["Sr", "4a", 0, 0.2106, 0], ["Ca", "4a", 0, 0.0344, 0.3557], ["Mg", "4a", 0, 0.4036, 0.1879], ["Sb", "4a", 0, 0.4348, 0.5639], ["As", "4a", 0, 0.1676, 0.5975]], "relaxed_in": "r²SCAN+rVV10", "starting_structure": "a calculated one from the Open Quantum Materials Database"}, "values": {"trapping_energy_eV": 0.0}, "ground_state": {"method": "r²SCAN+rVV10", "program": "our DFT code", "energy_above_hull_meV_per_atom": 0, "magnetic_order": "none"}, "notes_on_the_results": {"notes": ["The supercell has 50 atoms, and its images lie 11.7 Å apart. In that cell, at one mean-value k-point, away from Γ, VASP relaxed three starting distortions with PBEsol, in which none bound the electron, and then the likeliest of them with r²SCAN+rVV10. In r²SCAN+rVV10, at that k-point, the undistorted cell's lowest empty orbital is 38% on Ca, 29% on Sr, 13% on As, 10% on Sb and 10% on Mg, counting only what lies within spheres about the atoms, which would miss much of it if it is s-like.", "No self-trapped electron was found. From the likeliest starting structure it spread too far to count as localised in both functionals, even when the forces that it exerts on the atoms were artificially increased. So the trapping energy is given as 0. A large polaron, wider than the cell, isn't ruled out."]}, "run_times": {"this_property": ["Our DFT code, r²SCAN single point, 2 runs (10 atoms): 16 s (45 k-points) and 40 s (160 k-points) on 4 vCPUs (Intel Xeon).", "Our DFT code, r²SCAN single point with band energies, 2 runs (10 atoms, 45 k-points): 20 s (bands at 8 k-points) and 54 s (bands at 62 k-points) on 4 vCPUs (Intel Xeon).", "Our DFT code, r²SCAN DFPT Γ-point phonons, permittivity and Born charges with their ground state (10 atoms, 80 k-points, further k-points of its own for the field's response): 56 s on 16 vCPUs (AMD EPYC)."]}}